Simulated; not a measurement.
{"formula": "Sc5Se4", "space_group": "I4/m", "property": "magnetic ground state among collinear orders", "method": {"name": "r²SCAN", "program": "dft", "known_error": "On metals with no moment on V to Ni or in an f shell in our tests, it told rightly whether a magnet has a net moment or is an antiferromagnet in 4 of 7, gave moments to 7 of 18 that have no magnetic order, and made weak magnets' moments several times too large. Its competing phases and elements may have used one too. Put on one zero, their energies agreed within 0.13 meV per atom in nine of ten, but about one magnetic run in fifty ended in another state."}, "notes": ["The moments are spins alone, and a site's is that within a sphere whose radius is about 0.4 of its atom's shortest bond.", "A label such as Sc1 counts that element's sites, in the structure's order."], "caution": "Some of these results are doubtful; see the notes after them.", "structure": {"cell": {"a": 10.538, "c": 3.765}, "sites": [["Sc", "2a", 0, 0, 0], ["Sc", "8h", 0.2894, 0.3875, 0], ["Se", "8h", 0.0769, 0.2489, 0]], "relaxed_in": "r²SCAN", "starting_structure": "a calculated one from the Alexandria database"}, "values": {"magnetic_order": "antiferromagnetic", "kind_of_order_is_decided_in_this_method": false, "net_moment_μB_per_formula_unit": 0.0, "site_moments_μB": {"Sc1": [0.26, -0.26], "Sc2": [0.14, -0.14]}, "list_of_orders": [{"order": "the ground state's order (spins opposed in none of the Sc1–Sc1 pairs at 3.77 Å and all at 7.68 Å)", "energy_meV_per_magnetic_atom": -2.2}, {"order": "spins opposed in none of the Sc1–Sc1 pairs at 3.77 Å and half at 7.68 Å", "energy_meV_per_magnetic_atom": -0.4}, {"order": "parallel spins (0.1 μB on Sc)", "energy_meV_per_magnetic_atom": 0}, {"order": "no moments", "energy_meV_per_magnetic_atom": 0.8}, {"order": "spins opposed in all of the Sc1–Sc1 pairs at 3.77 Å and half at 7.68 Å", "energy_meV_per_magnetic_atom": 0.8}]}, "ground_state": {"method": "r²SCAN", "program": "dft", "energy_above_hull_meV_per_atom": 121}, "notes_on_the_results": {"notes": ["By their coarse meshes of k-points, the list's energies can be several meV off.", "The magnetic order is undecided, since the lowest states are too close to rank with confidence. One of them has a net moment of 0.6 μB per formula unit, and the values are for another. Spins are parallel out to 3.14 Å, and opposed in half of the Sc2–Sc2 pairs at 3.56 Å and in none of the Sc1–Sc1 pairs at 3.76 Å. The pairs that Se bridges at over 140° are Sc–Se–Sc at 5.10 Å (140°), all opposed. Only some starts reach its moments, and DFT often gives such a metal moments that the real one lacks, so this one's may not be real.", "This is the lowest state found from five collinear starts. The list's distances and energies, per Sc, are from rougher runs with fewer k-points, on the structure relaxed from parallel spins. With the two compared states relaxed and with the full k-points, this state lies 1.7 meV per Sc below parallel spins."]}}